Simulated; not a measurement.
{"formula": "SrAgInSn2", "space_group": "I-4m2", "property": "orbital make-up of the electronic states", "method": {"name": "r²SCAN, with Löwdin's projections of the states", "program": "our DFT code", "known_error": "In our tests on 61 crystals, our DFT code and VASP agreed within 0.05 eV on a centre and 1 point on a share nine times in ten, but another choice of orbitals often changes a share by 10 to 60% of itself, and typically moves a centre by 0.1 eV, or by 0.3 for an early metal's d and 0.7 for a metal's p."}, "notes": ["Our DFT code projects the states on free atoms' orbitals, made orthogonal by Löwdin's method, and our own script averages over energy, so counts and shares are approximate.", "A shell's centre is the mean energy of the middle 80% of its filled states, over all its element's atoms, and its marks are the means around their 10% and 90% points. Its count includes its share of the bonds, so a formally empty shell has one too.", "Energies are from the Fermi level, and states are counted down to −12 eV, or −17 for In 5s, In 5p, Sn 5s and Sn 5p. A shell may have gaps between its marks, so its centre is a mean and needn't be a level. Weight in a distant band can pull a mark far out, and the centre too.", "Densities of states are of both spins, and are converged to about 5%, except beside narrow peaks and in dips. Those at the Fermi level are averaged over about 0.1 eV, so beside a steep edge they take in its tail.", "The rest of the states lies in shells that aren't named, such as most elements' outer s, or in no orbital, as between the atoms. Most metals' empty p shells aren't projected on, so their neighbours' counts and shares take in part of that weight.", "The empty d shell of Sr is projected on for the shares, and not for the counts.", "The d shell of Sr is wide enough to take in part of the neighbours' states, so its weight at the Fermi level can be too high.", "These states are calculated without spin–orbit coupling, which would split In 5p and Sn 5p.", "The remaining notes are on the crystal's structure and ground state.", "r²SCAN puts grey tin, the reference for Sn, about 0.1 eV per atom too far below white tin, the metal (against the real difference in Mehl et al., arXiv:2010.07168). So a metal's formation energy can be about 0.1 eV too high for each Sn atom, as our fit to measured intermetallics also finds, with a wide scatter. That changes its energy above the hull only where elemental Sn is a competing phase."], "values": {"filled_shells": {"Ag 4d": {"electrons_per_atom": 9.8, "centre_eV": -5.17, "lower_mark_eV": -5.7, "upper_mark_eV": -4.3}, "In 5s": {"electrons_per_atom": 1.2, "centre_eV": -6.16, "lower_mark_eV": -9.7, "upper_mark_eV": -1.5}, "In 5p": {"electrons_per_atom": 2.2, "centre_eV": -4.01, "lower_mark_eV": -8.7, "upper_mark_eV": -1.2}, "Sn 5s": {"electrons_per_atom": 1.4, "centre_eV": -7.97, "lower_mark_eV": -9.8, "upper_mark_eV": -3.1}, "Sn 5p": {"electrons_per_atom": 3.2, "centre_eV": -3.03, "lower_mark_eV": -6.6, "upper_mark_eV": -0.8}}, "states_at_the_fermi_level_per_eV_per_atom": 0.27, "mean_states_per_eV_per_atom_in_ranges_from_the_fermi_level": {"−1.5 to 0 eV": 0.3, "−0.3 to 0 eV": 0.3, "0 to 0.3 eV": 0.31, "0 to 1.5 eV": 0.42}, "shares_at_the_fermi_level_percent": {"Sn 5p": 37, "Sr 4d": 15, "In 5p": 12, "Sn 5s": 11, "In 5s": 9, "Ag 4d": 3, "the rest": 13}, "states_at_the_fermi_level_per_eV_per_atom_of_its_element": {"Sr 4d": 0.2, "Ag 4d": 0.046, "In 5s": 0.12, "In 5p": 0.17, "Sn 5s": 0.076, "Sn 5p": 0.25}}, "structure": {"cell": {"a": 4.838, "c": 11.991}, "sites": [["Sr", "2a", 0, 0, 0], ["Ag", "2c", 0, 0.5, 0.25], ["In", "2d", 0, 0.5, 0.75], ["Sn", "4e", 0, 0, 0.3825]], "relaxed_in": "r²SCAN", "starting_structure": "a calculated one from the Alexandria database"}, "ground_state": {"method": "r²SCAN", "program": "our DFT code", "energy_above_hull_meV_per_atom": 70, "magnetic_order": "none"}, "notes_on_the_results": {"notes": ["Within 1.5 eV of the Fermi level the density of states, per eV and atom and averaged over about 0.1 eV, is highest (0.55) at +0.40 eV. Within 1.5 eV of the Fermi level it is lowest (0.22) at −0.40 eV."]}, "run_times": {"this_property": ["Our DFT code, r²SCAN single point with density of states, 2 runs (5 atoms, 8×8×8 k-mesh, 15×15×15 k-mesh for the density of states): 91 to 94 s each on 4 vCPUs (AMD EPYC).", "Of these, the runs added for the analysis of the shells (methods run: r²SCAN) used 6.3 vCPU-minutes.", "Of these, the runs added for the analysis of the Fermi level (methods run: r²SCAN) used 6.1 vCPU-minutes.", "A calculation may also rest on runs that weren't added for it."]}}